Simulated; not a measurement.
{"formula": "Hf2Be2Tl", "space_group": "Cmmm", "property": "electric field gradients and quadrupole couplings", "method": {"name": "r²SCAN", "program": "dft", "known_error": "In our tests on 74 crystals, 83 quadrupole couplings of various elements lay typically 10% from the measured ones, and within 25% four times in five, though small ones can be far off."}, "notes": ["The gradients are for atoms at rest. Vzz is the tensor's principal value of largest size. A coupling is the size of eQVzz/h, for the isotope's tabulated quadrupole moment Q (Stone, IAEA, INDC(NDS)-0833, 2021).", "Spin–orbit coupling is left out, which can move the gradients at and beside Hf and Tl. In our tests it moved some heavy elements' by next to nothing, and Bi's in Bi₂Se₃ by over half.", "We haven't compared a gradient at Tl with measurement, so the known error doesn't cover it."], "caution": "Some of these results are doubtful; see the notes after them.", "structure": {"cell": {"a": 3.519, "b": 12.419, "c": 3.764}, "sites": [["Hf", "4i", 0, 0.1466, 0], ["Be", "4j", 0, 0.2953, 0.5], ["Tl", "2c", 0.5, 0, 0.5]], "relaxed_in": "r²SCAN", "starting_structure": "a calculated one from the Alexandria database"}, "values": {"sites": {"Hf": {"Vzz_1e21_V_per_m2": -3.08, "asymmetry": 0.86, "isotope": "177Hf", "quadrupole_coupling_size_MHz": 251, "highest_NQR_line_MHz": 49.6}, "Be": {"Vzz_1e21_V_per_m2": 0.3, "asymmetry": 0.18, "Vzz_axis": "along b", "isotope": "9Be", "quadrupole_coupling_size_MHz": 0.378, "highest_NQR_line_MHz": 0.19}, "Tl": {"Vzz_1e21_V_per_m2": -27.5, "asymmetry": 0.55}}}, "ground_state": {"method": "r²SCAN", "program": "dft", "energy_above_hull_meV_per_atom": 0, "magnetic_order": "none"}, "notes_on_the_results": {"notes": ["At Hf and Tl, a coarser mesh of k-points may change the gradient by up to a quarter, or by 0.04 × 10²¹ V/m² where it is small.", "Where the asymmetry is near 1, Vzz's sign and axis say little."]}, "run_times": {"this_property": ["r²SCAN single point with electric field gradients (5 atoms, 4,800 k-points): 20 s on 16 vCPUs (Intel Xeon).", "r²SCAN single point with electric field gradients (5 atoms, 2,250 k-points): 41 s on 4 vCPUs (Intel Xeon).", "Together these used 8.1 vCPU-minutes."]}}